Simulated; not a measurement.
{"formula": "BiScO3", "space_group": "R3c", "property": "point defect", "of": {"defect": "Bi vacancy"}, "method": {"name": "r²SCAN supercell at one k-point, searched from several starting structures in PBEsol, corrected for its size, and set against HSE06's band edges", "program": "VASP 6.6.1, with our DFT code for the band edges and the permittivity, and pydefect 0.10.1 for the correction"}, "notes": ["Charges from +1 to −3 were calculated, in a supercell of 60 atoms whose images lie 10.0 Å apart. There, at one mean-value k-point, away from Γ, VASP relaxed 28 defect structures with PBEsol, and then, with r²SCAN, the best at each charge that the defect held. A relaxation stops, often at its first step in the second functional, once it is predicted to gain under 4 meV more in the first or 8 meV in the second, and that gain is counted. One that runs out of steps may have up to 50 meV left. The size correction (after Kumagai and Oba) uses a static permittivity of 26 to 40 by axis.", "At a charge of −1 or above, the vacancy's holes can bond the anions around it in many ways. So further starting structures brought those anions together, or moved one towards the empty site. The most promising new structures, if any, were also relaxed in r²SCAN, and count where it finds them clearly lower. A still lower one isn't ruled out.", "The remaining notes are on the crystal's structure and ground state.", "With spin–orbit coupling a gap in r²SCAN is usually too narrow, so it needn't be nearer the real one than the gap without."], "caution": "Some of these results are doubtful; see the notes after them.", "values": {"host_band_gap_eV": 4.29, "stable_charges": null, "transition_levels": [{"charges": "-2/-3", "above_valence_band_eV": null, "below_conduction_band_eV": null}], "formation_energy_with_fermi_level_at_valence_band_top_eV": {"+1": 4.06, "-2": null, "-3": 7.01}, "formation_energy_with_fermi_level_in_mid_gap_eV": 0.58, "growth_for_these_energies": {"favours_the_defect": "most", "chemical_potentials_from_elements_at_0_K_eV": {"Bi": -1.56}, "in_equilibrium_with": ["the phases into which the crystal would decompose, in its place", "O₂ gas at 1000 K and 1 bar", "solid Bi₂O₃ from the Materials Project"]}, "opposite_growth": {"chemical_potentials_from_elements_at_0_K_eV": {"Bi": 0.0}, "in_equilibrium_with": ["the phases into which the crystal would decompose, in its place", "elemental Bi"], "adds_to_formation_energy_eV": 1.56}}, "structure": {"cell": {"a": 5.756, "c": 14.423}, "sites": [["Bi", "6a", 0, 0, 0], ["Sc", "6a", 0, 0, 0.2148], ["O", "18b", 0.1013, 0.359, 0.2772]], "relaxed_in": "r²SCAN", "starting_structure": "a calculated one from the Materials Project"}, "ground_state": {"method": "r²SCAN", "program": "our DFT code", "energy_above_hull_meV_per_atom": 27, "magnetic_order": "none"}, "notes_on_the_results": {"notes": ["Aligned by the mean electrostatic potential, HSE06's valence-band top lies 0.51 eV below r²SCAN's, and its conduction-band bottom 0.20 eV above r²SCAN's, whose gap is 3.58 eV with the supercell's settings. These values leave out spin–orbit coupling, which narrows the ground state's gap by 0.46 eV. Unless it is said below, a deep level stays put while those edges move, so its depth changes by that edge's shift.", "The level (−2/−3) isn't settled: at a charge of −2, the search for a trapped hole found only one that has at most a quarter of its orbital on any one atom, and whose depth this method can't give. Such a carrier can still be a small polaron that one atom shares with its neighbours. By r²SCAN or r²SCAN+rVV10, with the self-interaction taken out, most that we examined had over two thirds of their orbital on seven atoms. Whatever that state's energy, the charges −1 and −3 cross 1.09 eV above the valence-band top and 3.20 eV below the conduction-band bottom.", "At a charge of −3, its 6 nearest O (at first 2.26 to 2.56 Å away) move by 0.1 to 0.4 Å outwards. At a charge of −1, its 6 nearest O (at first 2.26 to 2.56 Å away) move by 0.1 to 0.4 Å outwards. At a charge of +1, its 6 nearest O (at first 2.26 to 2.56 Å away) move by up to 0.4 Å outwards and 0.4 Å inwards, and two O have formed a bond of 1.43 Å.", "These energies put the crystal 27 meV per atom above its competing phases of other formulas, which is within the functional's error, so it is taken as level with them, which narrows the chemical potentials' range or fixes them.", "These further numbers aren't settled. A state at a charge of −2 isn't counted, since a carrier might trap itself more deeply. If it is counted, then by r²SCAN's own states, at +1, 0, −1, −2 and −3, (0/−1) lies 0.18 eV inside the valence band, and the metastable (−2/−3) lies 0.44 eV above the valence-band top. A carrier in a wide orbital is counted from its band edge there, and moves with it from r²SCAN to HSE06. The energy of a hole in a wide orbital depends on the cell. At its one k-point, the perfect crystal's highest filled level lies 0.00 eV below the valence-band top. At a charge of −2 the search for a trapped hole found one that is bound by 0.93 eV, but only 21% of it lies on its leading atom. The distortion that traps the hole costs 0.85 eV, so that its light would peak at 2.51 eV.", "Whether a charge more positive than −2 is stable isn't known, since that turns on an energy that this method can't give.", "These numbers aren't settled, and are only for information. The charges that came out stable are +1, −1 and −3. With the Fermi level at the valence-band top, the formation energy came out at 4.82 eV at a charge of −1 and 6.80 eV or less at −2. A bound isn't a run's energy, but that of the next charge with a weakly bound carrier added. Counted from the valence-band top, the runs put the level (+1/−1) at 0.38 eV and the level (−1/−3) at 1.09 eV.", "O₂ is taken as no richer than at 1000 K and 1 bar, and all else is at 0 K. With the Fermi level less than 1.95 eV below the conduction-band bottom its energy is below zero, so it would form until it had pushed the Fermi level back.", "The size correction reaches 1.7 eV, so the energy at a charge of −3 is less sure. In such a compound of Bi, HSE06's gap may be too wide as well as too narrow, and the levels' depths err with it. The edges' error also passes into the formation energies of charged states, and of those with a shallow or localised carrier.", "Another form of this crystal is 2 meV per atom lower, so this one may be unstable to a distortion that this supercell can't hold.", "The remaining notes are on the crystal's structure and ground state.", "Without spin–orbit coupling, a wide gap in r²SCAN of an oxide of Bi is typically within about 10% of the measured edge of absorption."], "on_the_method": {"known_error": "This sort of defect wasn't checked systematically, but donors' levels deeper than 0.1 eV were 0.4 eV from measured ones on average, and anion vacancies' 0.6 eV; formation energies were 0.5 eV off for Schottky and Frenkel pairs, nearly all in halides, and a like calculation of neutral oxygen vacancies was 0.8 eV off."}}, "run_times": {"this_property": ["Our DFT code, r²SCAN single point (10 atoms, 4×4×4 k-mesh): 10 s on 4 vCPUs (Intel Xeon).", "Our DFT code, HSE06 single point with band energies (10 atoms, 50 k-points, bands at 4 k-points): 23 s on 16 vCPUs (AMD EPYC).", "Our DFT code, r²SCAN single point with band energies (10 atoms, 5×5×5 k-mesh, bands at 4 k-points): 6 s on 4 vCPUs (AMD EPYC 9R45).", "Our DFT code, r²SCAN DFPT Γ-point phonons, permittivity and Born charges with their ground state (10 atoms, 4×4×4 k-mesh, further k-points of its own for the field's response): 18 s on 16 vCPUs (AMD EPYC).", "pydefect, finite-size charge corrections, 38 runs: 2 to 3 s each on 4 vCPUs (Intel Xeon), summing to 80 s.", "Its runs, timed or not, include those on the perfect crystal, and any on an element, but not those behind its hull of competing phases."]}}